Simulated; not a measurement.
{"formula": "Ca2SnSe3", "space_group": "Immm", "property": "large polarons", "method": {"name": "r²SCAN+rVV10, by Fröhlich's model and Feynman's solution of it, from the band masses, the Born charges and the vibrations at Γ, with the response to a field in r²SCAN", "program": "dft", "known_error": "In our tests on six simple semiconductors and halides, the electrons' coupling lay within 20% of the value that follows from measurements in five (listed by Devreese, arXiv:cond-mat/0004497) and was half of it in CuCl (whose measured phonon we took from memory), and holes, edges of d or f bands and compounds of Pb, Bi or Po weren't tested."}, "notes": ["The values leave out spin–orbit coupling.", "The remaining notes are on the crystal's structure and ground state.", "The gap in r²SCAN+rVV10 is typically 20 to 30% too narrow, by our tests."], "caution": "Some of these results are doubtful; see the notes after them.", "values": {"electron_frohlich_coupling": null, "electron_polaron_binding_meV": null, "electron_polaron_mass_m_e": null, "hole_frohlich_coupling": null, "hole_polaron_binding_meV": null, "hole_polaron_mass_m_e": null, "mean_longitudinal_polar_phonon_meV": null}, "structure": {"cell": {"a": 4.2, "b": 5.942, "c": 12.692}, "sites": [["Ca", "4i", 0, 0, 0.3346], ["Sn", "2a", 0, 0, 0], ["Se", "2d", 0.5, 0, 0.5], ["Se", "4j", 0.5, 0, 0.1707]], "relaxed_in": "r²SCAN+rVV10", "starting_structure": "a calculated one from the Alexandria database"}, "ground_state": {"method": "r²SCAN+rVV10", "program": "dft", "energy_above_hull_meV_per_atom": 39, "magnetic_order": "none"}, "notes_on_the_results": {"notes": ["A vibration at Γ is too near zero to tell whether the crystal would distort. It lies at 15i cm⁻¹, and its kinetic energy is 66% Se and 34% Sn. The model can't be solved with that vibration. ε∞, which doesn't depend on the vibrations, is 9.13."]}, "run_times": {"this_property": ["r²SCAN+rVV10 finite-difference Γ-point phonons with their ground state (6 atoms, 120 k-points): 31 s on 16 vCPUs (Intel Xeon).", "r²SCAN DFPT permittivity and Born charges with their ground state (6 atoms, 120 k-points, 540-point k-mesh for the density and further k-points of its own for the field's response): 21 s on 16 vCPUs (AMD EPYC).", "r²SCAN+rVV10 single point with band energies, 5 runs (6 atoms, 64 k-points): from 6 s (bands at 5 k-points) to 11 s (bands at 91 k-points) on 4 vCPUs (AMD EPYC), summing to 39 s.", "Together these used 16 vCPU-minutes."]}}